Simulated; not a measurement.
{"formula": "PbC12N4H10Cl2", "space_group": "P-1", "property": "band gap under pressure", "method": {"name": "r²SCAN+rVV10, from cells of slightly less and more volume with the shape and atoms relaxed, at 0 K", "program": "dft", "known_error": "In our tests of r²SCAN on nine mostly stiff crystals without moments, the gap's dE/d ln V was on average 1.0 eV from the measured one and its dE/dP 7 meV per GPa, though a soft crystal's error per GPa can be many times that."}, "notes": ["The slopes leave out spin–orbit coupling, which can change them.", "The remaining notes are on the crystal's structure and ground state.", "Without spin–orbit coupling, the gap in r²SCAN+rVV10 of a halide of Tl or Pb is typically about 10% too narrow."], "caution": "Some of these results are doubtful; see the notes after them.", "structure": {"cell": {"a": 4.014, "b": 8.847, "c": 10.913, "alpha": 110.56, "beta": 94.69, "gamma": 90.06}, "sites": [["Pb", "1a", 0, 0, 0], ["C", "2i", 0.0352, 0.4098, 0.803], ["C", "2i", 0.0889, 0.3062, 0.8722], ["C", "2i", 0.1731, 0.6421, 0.3138], ["C", "2i", 0.243, 0.5303, 0.383], ["C", "2i", 0.2426, 0.8948, 0.2823], ["C", "2i", 0.312, 0.7992, 0.3574], ["N", "2i", 0.0476, 0.8429, 0.1688], ["N", "2i", 0.4836, 0.5612, 0.4743], ["H", "2i", 0.0927, 0.4183, 0.3524], ["H", "2i", 0.1519, 0.5298, 0.8387], ["H", "2i", 0.2478, 0.3424, 0.964], ["H", "2i", 0.3485, 0.0167, 0.3112], ["H", "2i", 0.475, 0.8431, 0.4476], ["Cl", "2i", 0.4677, 0.7859, 0.8453]], "relaxed_in": "r²SCAN+rVV10", "starting_structure": "a measured one from the Crystallography Open Database"}, "values": {"gap_slope_with_pressure_meV_per_GPa": null, "gap_slope_with_log_volume_eV": null, "least_direct_gap_slope_with_log_volume_eV": null, "hydrostatic_bulk_modulus_GPa": null}, "ground_state": {"method": "r²SCAN+rVV10", "program": "dft", "energy_above_hull_meV_per_atom": 258, "band_gap_eV": 2.01, "band_gap_with_spin_orbit_eV": 1.98, "magnetic_order": "none"}, "notes_on_the_results": {"notes": ["Under pressure the cell's shape doesn't follow smoothly, so the numbers that follow may be far off, and don't count as results. With 2% less and more volume (steps of 0.02 in ln V), and the shape and atoms relaxed, the pressure changes by +0.19 and −0.17 GPa, which is a bulk modulus of 8.9 GPa. Each 1% of volume changes a by 0.38%, b by 0.03% and c by 0.46%, and the angles too. The r²SCAN+rVV10 gap changes by −38 meV when squeezed and by +38 meV when stretched, so dE/d ln V is 1.89 eV and dE/dP is −210.9 meV per GPa. The least direct gap changes by −49 meV when squeezed and by +48 meV when stretched, so its dE/d ln V is 2.44 eV and its dE/dP is −273.3 meV per GPa."]}, "run_times": {"this_property": ["r²SCAN+rVV10 relaxation in a fixed cell, 11 runs (29 atoms, 120 k-points): from 16 s (1 step) to 57 s (10 steps) on 16 vCPUs (AMD EPYC), summing to 7.4 min.", "r²SCAN+rVV10 single point with band energies, 3 runs (29 atoms, 30 k-points): from 10 s to 12 s (both of those: bands at 58 k-points) on 16 vCPUs (AMD EPYC), summing to 33 s.", "Together these used 2.1 vCPU-hours."]}}